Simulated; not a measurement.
{"formula": "Sc8CoPt2", "space_group": "C2/m", "property": "magnetocrystalline anisotropy and orbital moments", "method": {"name": "r²SCAN with spin–orbit coupling, in the projected form, by second variation, summed by tetrahedra", "program": "dft", "known_error": "On 20 ferromagnetic metals in our tests, given their measured structures and orders, it had the measured easy direction for 16 and the anisotropy constant within a factor of two for 10, but another order can reverse its sign. r²SCAN has no unique form for spins that can tilt. On 60 random magnets with small cells, in the DFT code but with smearing, older PAW data and coarser k-meshes, the spin–orbit part in its multicollinear form, which we trust less, differed from the projected form's by a median of 21%, and had the other sign for 6. In the projected form, second variation came within 10% of self-consistent runs for 56 of the 58 of those that had both."}, "notes": ["With so heavy an element, second variation can be a third off a self-consistent result.", "The anisotropy is for 0 K, and includes the dipolar energy. We haven't tested the orbital moments against measurements.", "An element's sites are numbered as they come in the structure.", "The remaining notes are on the crystal's structure and ground state.", "r²SCAN puts the magnetic metals Cr, Fe and Co too low in energy beside many of their compounds, so one that has been made can seem unstable, most of all where that element is among its competing phases.", "r²SCAN can give a metal moments that are too large, or that the real one lacks, and can choose the wrong order."], "values": {"anisotropy_constant_MJ_per_m3": 0.16, "anisotropy_energy_meV_per_magnetic_atom": 0.22, "easy_axis": "b", "hard_axis": "[201]", "direction_is_clear_of_the_k_point_error": true, "orbital_moments_μB": {"spins along b": {"Sc1": -0.005, "Sc2": -0.006, "Sc3": -0.006, "Sc4": -0.009, "Co": 0.046}, "spins along [0.06 0 1]": {"Sc1": -0.004, "Sc2": -0.003, "Sc3": -0.007, "Sc4": -0.007, "Co": 0.046}}}, "structure": {"cell": {"a": 15.87, "b": 4.69, "c": 6.348, "beta": 109.28}, "sites": [["Sc", "4i", 0.0976, 0, 0.4406], ["Sc", "4i", 0.163, 0, 0.9561], ["Sc", "4i", 0.3015, 0, 0.7081], ["Sc", "4i", 0.4726, 0, 0.2087], ["Co", "2a", 0, 0, 0], ["Pt", "4i", 0.3181, 0, 0.3064]], "relaxed_in": "r²SCAN", "starting_structure": "a guess, made by putting other elements into another crystal's structure, and relaxing or resizing it with learned potentials"}, "ground_state": {"method": "r²SCAN", "program": "dft", "energy_above_hull_meV_per_atom": 5, "magnetic_order": "ferrimagnetic"}, "notes_on_the_results": {"notes": ["Spin–orbit coupling is added to the collinear state by second variation. In r²SCAN the spin moments within atomic spheres are Sc1 0.05, Sc2 0.09, Sc3 0.05, Sc4 0.09, Co −1.21 μB.", "The easiest direction is b. Spins along [0.06 0 1] cost 0.222 meV per magnetic atom more, and along [201], the hardest, 0.622. The barrier between the first two is K = 0.159 MJ/m³, to within about 0.039 from the k-points and how they are summed.", "In meV per magnetic atom, the energy along [0.06 0 1] less that along b is made of +0.206 from spin–orbit coupling in second variation with smearing, +0.015 from removing the smearing and +0.001 from the dipolar fields between the atoms (without a sample's shape). Half the change in each element's spin–orbit energy is Sc +0.010, Co −0.025, Pt +0.010. That splits what two elements cause together equally between them, and would add up to the first part if second order were exact. Here the shares add up to −0.005, which is far from it, so they are at best a rough guide to which element causes the anisotropy.", "Orbital moments are means over a site's atoms, projected on orthogonalised (Löwdin) atomic orbitals, in second variation, and positive where parallel to the atom's spin.", "The dipolar part is summed over the spin density of the run without spin–orbit coupling. It leaves out each atom's field on itself, taking an atom to be all the points that lie nearest to it. With touching spheres as the atoms, it would be +0.002 meV per magnetic atom, in place of +0.001.", "In its projected form, r²SCAN sees the spin density only along the direction that is being tested, so a tilt of the spins away from that direction has no exchange field.", "By the DFT code's own check, second variation's spin–orbit part may be off even in sign, through terms of higher order in the coupling or too coarse a k-mesh.", "The finest k-mesh has 1,800 points. The directions' energies are summed on it by tetrahedra, which have no smearing but converge more slowly with the k-mesh. The density, the spin and orbital moments and the elements' shares have a Gaussian smearing of 0.1 eV. The PAW data and the cutoff, of 627 eV, are the defaults of the DFT code."]}, "run_times": {"this_property": ["r²SCAN single point (11 atoms, 225 k-points, spin-polarised): 2.3 min on 8 vCPUs (Intel Xeon).", "NumPy and SciPy, dipolar sum over the spin density: 14 s on 8 vCPUs (Intel Xeon).", "r²SCAN single point with force-theorem magnetic anisotropy, continued from the converged state (11 atoms, 225 k-points, 1,800-point k-mesh for the non-self-consistent bands, spin-polarised): 18 min on 8 vCPUs (Intel Xeon).", "Together these used 2.7 vCPU-hours."]}}